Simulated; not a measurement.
{"formula": "ZnCO3", "space_group": "R-3c", "property": "Seebeck coefficient against doping and temperature", "of": {"carriers": "electrons"}, "method": {"name": "Boltzmann equation at a constant relaxation time, on r²SCAN's bands with spin–orbit coupling", "program": "The DFT code and BoltzTraP2 26.3.1"}, "notes": ["BoltzTraP2 interpolated the bands from 229 k-points that symmetry leaves distinct, and misses further points near the edges by about 1 meV.", "Each mass is that of one parabolic band with as many electrons and the same conductivity or Seebeck coefficient.", "The values without an axis are for grains of all orientations side by side.", "While one sign of carrier conducts, the coefficient depends on how the relaxation time changes with energy, and not on its length. The second set of values has scattering in proportion to the density of states, which in doped crystals missed measurements by more, nearly always falling short, and sometimes had the wrong sign.", "The highest power factor is sought among the dopings of 10¹⁷ to 10²¹ per cm³ that give the coefficient the carriers' own sign, and leave the Fermi level within 0.5 eV of the gap.", "Doping only moves the Fermi level in the static crystal's bands, which is crude at 10²¹ per cm³. Phonon drag and polarons are left out, and whether the crystal can be so doped or so heated isn't calculated.", "The remaining notes are on the crystal's structure and ground state.", "The gap in r²SCAN is typically 20 to 30% too narrow, by our tests."], "caution": "Some of these results are doubtful; see the notes after them.", "values": {"net_doping_per_cm3": [1e+18, 1e+19, 1e+20, 1e+21], "seebeck_coefficient_microvolt_per_K": {"300 K": [-511, -315, -136, -38], "600 K": [-601, -404, -213, -72], "900 K": [-656, -458, -264, -102]}, "seebeck_coefficient_with_scattering_by_density_of_states_microvolt_per_K": {"300 K": [-460, -266, -99, -19], "600 K": [-550, -353, -166, -39], "900 K": [-602, -404, -212, -59]}, "seebeck_coefficient_by_axis_microvolt_per_K": {"a": {"300 K": [-512, -316, -137, -38], "600 K": [-604, -406, -216, -73], "900 K": [-658, -461, -267, -104]}, "c": {"300 K": [-507, -311, -130, -38], "600 K": [-590, -393, -202, -68], "900 K": [-644, -446, -252, -94]}}, "conductivity_over_relaxation_time_1e18_per_ohm_m_s": {"300 K": [0.04, 0.4, 3.9, 33], "600 K": [0.038, 0.38, 3.7, 33], "900 K": [0.036, 0.36, 3.5, 32]}, "conductivity_over_relaxation_time_by_axis_1e18_per_ohm_m_s": {"a": {"300 K": [0.047, 0.47, 4.7, 42], "600 K": [0.046, 0.46, 4.5, 41], "900 K": [0.044, 0.44, 4.4, 40]}, "c": {"300 K": [0.024, 0.24, 2.3, 17], "600 K": [0.022, 0.22, 2.1, 16], "900 K": [0.02, 0.2, 1.9, 16]}}, "fermi_level_above_the_conduction_band_bottom_eV": {"300 K": [-0.09, -0.03, 0.06, 0.29], "600 K": [-0.23, -0.11, 0.02, 0.28], "900 K": [-0.4, -0.22, -0.03, 0.27]}, "conductivity_mass_in_electron_masses": {"300 K": [0.71, 0.71, 0.72, 0.84], "600 K": [0.75, 0.75, 0.76, 0.86], "900 K": [0.78, 0.79, 0.8, 0.88]}, "seebeck_mass_in_electron_masses": {"300 K": [1.1, 1.1, 1.1, 1.3], "600 K": [1.2, 1.2, 1.2, 1.2], "900 K": [1.2, 1.2, 1.2, 1.2]}, "highest_power_factor_over_relaxation_time_1e10_W_per_m_K2_s": {"300 K": 7.2, "600 K": 19, "900 K": 35}, "doping_at_that_power_factor_per_cm3": {"300 K": 1e+20, "600 K": 3e+20, "900 K": 6e+20}, "seebeck_coefficient_at_that_power_factor_microvolt_per_K": {"300 K": -138, "600 K": -129, "900 K": -136}, "gap_of_these_bands_eV": 4.41}, "structure": {"cell": {"a": 4.65, "c": 14.959}, "sites": [["Zn", "6b", 0, 0, 0], ["C", "6a", 0, 0, 0.25], ["O", "18e", 0.2763, 0, 0.25]], "relaxed_in": "r²SCAN", "starting_structure": "a measured one from the Crystallography Open Database"}, "ground_state": {"method": "r²SCAN", "program": "dft", "energy_above_hull_meV_per_atom": 0, "magnetic_order": "none"}, "notes_on_the_results": {"notes": ["The bands have a gap of 4.41 eV, against a gap of 4.41 eV without spin–orbit coupling.", "Within 0.3 eV of their bottom, the conduction bands have minima at a point near k = (0, 0, 0.97) (2 valleys). Here k is in the reciprocal axes of the conventional cell. Valleys with a barrier of under 15 meV between them count as one.", "The remaining notes are on the crystal's structure and ground state.", "Learned potentials relaxed some other structures of this formula and put them higher, and DFT didn't calculate them, so one may still be lower."], "on_the_method": {"known_error": "In our only tests with gaps over 1 eV in r²SCAN, on three oxides and TiCoSb, whose gaps reach 2.2 eV, it fell short of all 14 measured coefficients, typically by a third."}}, "run_times": {"this_property": ["r²SCAN+SOC single point with band energies, 2 runs (10 atoms, 100 k-points): 8 s (bands at 55 k-points) and 13 s (bands at 198 k-points) on 16 vCPUs (AMD EPYC).", "r²SCAN+SOC single point with band energies (10 atoms, 100 k-points, bands at 16 k-points): 13 s on 4 vCPUs (AMD EPYC).", "BoltzTraP2, band interpolation and Boltzmann transport (10 atoms, 7 bands, 229 irreducible k-points): 8 s on 4 vCPUs (AMD EPYC).", "BoltzTraP2, band interpolation and search for valleys (10 atoms, 7 bands, 229 irreducible k-points): 5 s on 4 vCPUs (AMD EPYC).", "Together these used 7.3 vCPU-minutes."]}}